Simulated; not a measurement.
{"formula": "Li3MnSbO6", "space_group": "C2", "property": "effective masses", "method": {"name": "r²SCAN+U without spin–orbit coupling or phonons, as the bare bands' conductivity masses, averaged over each edge's carriers at 300 K", "program": "The DFT code and BoltzTraP2 26.3.1"}, "notes": ["A carrier's mass is the harmonic mean over directions.", "The distance to the next band is the least at one k-point, among the states within 0.1 eV of the edge.", "The moments are held in their order, which a real crystal may have lost at 300 K. Another order, even of nearly the same energy, can halve or double a heavy mass.", "These masses can depend strongly on the U, and with the same U two codes differed by a quarter in one of our tests. Real carriers in such a crystal may hop as small polarons, which are left out.", "The remaining notes are on the crystal's structure and ground state.", "In our tests on oxides, the gap in r²SCAN with a U missed measured ones by 0.5 eV on average, and was about as often too wide as too narrow.", "r²SCAN+U can choose the wrong magnetic order, or give one to a crystal that really has none."], "caution": "Some of these results are doubtful; see the notes after them.", "structure": {"cell": {"a": 5.148, "b": 8.737, "c": 5.245, "beta": 111.95}, "sites": [["Li", "2a", 0, 0, 0], ["Li", "2a", 0, 0.3731, 0], ["Li", "2b", 0, 0.848, 0.5], ["Mn", "2b", 0, 0.5212, 0.5], ["Sb", "2b", 0, 0.1844, 0.5], ["O", "4c", 0.2136, 0.3611, 0.7262], ["O", "4c", 0.2373, 0.5222, 0.2892], ["O", "4c", 0.2396, 0.1722, 0.282]], "relaxed_in": "r²SCAN+U (U = 1.7 eV on Mn)", "starting_structure": "a calculated one from the Open Quantum Materials Database"}, "values": {"electron_mass_mₑ": 7.2, "electron_masses_by_direction_mₑ": {"at 9° from a": 3.6, "at 9° from the normal to the ab plane": 13, "along b": 16}, "electron_density_of_states_mass_mₑ": 7.6, "effective_density_of_conduction_states_at_300_K_per_cm3": 5.2e+20, "distance_to_the_next_conduction_band_of_its_spin_eV": 0.13, "hole_mass_mₑ": 5.9, "hole_masses_by_direction_mₑ": {"at 2° from [101]": 2.4, "along [10−1]": 15, "along b": 26}, "hole_density_of_states_mass_mₑ": 14, "effective_density_of_valence_states_at_300_K_per_cm3": 1.3e+21, "distance_to_the_next_valence_band_of_its_spin_eV": 0.12}, "ground_state": {"method": "r²SCAN+U", "program": "dft", "energy_above_hull_meV_per_atom": 46, "magnetic_order": "antiferromagnetic"}, "notes_on_the_results": {"notes": ["The magnetic cell is twice as large as the crystal's primitive cell. That folds the bands, so the next band can be the same one, brought from another wavevector.", "The remaining notes are on the crystal's structure and ground state.", "Another structure of this formula, one from OQMD in space group C2 too but with its atoms arranged differently, lies 6 meV per atom below the crystal."], "on_the_method": {"known_error": "We have no test on magnets or on bands as narrow as its electrons' and holes', whose masses depend strongly on the functional and the U, and whose real carriers often hop as small polarons."}}, "run_times": {"this_property": ["r²SCAN+U single point with band energies, 6 runs (22 atoms, 256 k-points, spin-polarised): from 34 s (bands at 1 k-point) to 2.4 min (bands at 287 k-points) on 16 vCPUs (Intel Xeon), summing to 8.5 min.", "BoltzTraP2, band interpolation and Boltzmann transport (22 atoms, 14 bands, 360 irreducible k-points): 9 s on 4 vCPUs (AMD EPYC).", "Together these used 2.3 vCPU-hours."]}}